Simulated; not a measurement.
{"formula": "Ti3Ge", "space_group": "I-4", "property": "dilute substitutional solute", "of": {"solute": "As"}, "method": {"name": "r²SCAN supercell, relaxed in a fixed cell and corrected for its strain", "program": "dft", "known_error": "In pure non-magnetic metals, plain r²SCAN missed 22 measured heats of solution by 0.13 eV on average and up to 0.5, 32 changes of volume by 0.6 Å³ and up to 3.8, with transition metals' the worst, and 18 bindings with a vacancy by 0.07 eV and up to 0.2, and all three heats at saturation were 0.3 to 0.7 eV too high; no compound was checked; no magnet was checked in this functional."}, "notes": ["One atom of As took the place of one of Ge or Ti in an antiferromagnetic supercell of 48 atoms that repeats every 10.2 Å, and the atoms were relaxed in the fixed cell. Each of four unlike sites was calculated.", "An element's sites are numbered in the order in which the structure lists them.", "The remaining notes are on the crystal's structure and ground state.", "A real form can lie above another if it is made at high pressure or temperature. DFT can also misrank two forms, as r²SCAN puts rutile above anatase, and hcp Co above bcc."], "caution": "The crystal's structure or ground state is in some doubt; see the notes after the results.", "values": {"replaces": "Ge", "heat_of_solution_from_its_element_eV": -3.05, "chemical_potential_of_the_replaced_atom_for_that_heat_from_its_element_eV": -2.01, "heat_of_solution_at_saturation_eV": -0.1, "change_of_volume_Å3_per_solute_atom": -1.8}, "structure": {"cell": {"a": 10.205, "c": 5.143}, "sites": [["Ti", "8g", 0.0281, 0.1449, 0.2312], ["Ti", "8g", 0.0833, 0.6073, 0.0357], ["Ti", "8g", 0.1843, 0.7172, 0.4933], ["Ge", "8g", 0.037, 0.2081, 0.7262]], "relaxed_in": "r²SCAN", "starting_structure": "a calculated one from the Materials Project"}, "ground_state": {"method": "r²SCAN", "program": "dft", "energy_above_hull_meV_per_atom": 16, "magnetic_order": "antiferromagnetic", "kind_of_order_is_decided_in_this_method": false}, "notes_on_the_results": {"notes": ["Its heat of solution on Ge is −3.05 eV, counted from black As (space group Cmce, not its usual form), so dissolving it gives off heat. That is for the growth of the host that favours the solute most, with a chemical potential, counted from the element at 0 K, of −2.01 eV for Ge, in equilibrium with elemental Ti and solid Ti₂Ge from Alexandria. The heat would be −0.64 eV on Ti2, −0.11 eV on Ti3 and 1.22 eV on Ti1, in the growth that favours each. At saturation the heat on Ge is −0.10 eV, with chemical potentials, counted from the elements at 0 K, of −2.95 eV for As and −2.01 eV for Ge, in equilibrium with elemental Ti, solid Ti₂Ge from Alexandria and solid Ti₃As from the Materials Project. That heat depends on how stable solid Ti₂Ge really is, for which only a predicted structure was used. With little or no cost even then, it may dissolve far beyond the dilute limit, or form a compound that isn't listed.", "With the As on Ge, relaxing moves the nearest atoms: 9 Ti by 0.01 Å inwards on average. The As stays on the site, and as nearest neighbours has 9 Ti at 2.57 to 2.75 Å. By the cell's stress and the host's bulk modulus, each atom of As would shrink the crystal by 1.8 Å³, or 11% of a mean atom's volume. The As has next to no moment.", "On Ti2 the As would change the volume by +2.1 Å³, ends 0.63 Å off the site, and has 7 Ti at 2.55 to 3.05 Å and 1 Ge at 3.01 Å. On Ti1 it would change the volume by +1.9 Å³, and has 6 Ti at 2.58 to 3.29 Å and 4 Ge at 2.69 to 3.07 Å.", "With the As on Ti3, a check fails. It changes the moments of atoms over 5.1 Å away by up to 0.4 μB, so the supercell has left the crystal's magnetic state. That bears only on a much dearer site's figure.", "No site between the atoms was calculated. Each cell was relaxed again after the As had been pushed 0.3 Å off its place, so that no symmetry could hold it. That gained no more than 0.02 eV. A lower form may still have been missed. Zero-point motion and the entropy of vibrations are left out.", "The remaining notes are on the crystal's structure and ground state.", "Another structure of this formula, one built by analogy in space group P4_2/n, lies 10 meV per atom below the crystal.", "The magnetic order is undecided, since the lowest states are too close to rank with confidence. DFT often gives a metal weak moments that the real one lacks, so this one's may not be real."]}, "run_times": {"this_property": ["Choice of a supercell: 2 s on 16 vCPUs (AMD EPYC).", "r²SCAN single point (16 atoms, 600 k-points, spin-polarised): 5.0 min on 16 vCPUs (AMD EPYC).", "r²SCAN single point, 6 runs (spin-polarised): from 5.4 min (16 atoms, 600 k-points) to 23 min (48 atoms, 200 k-points) on 16 vCPUs (AMD EPYC), summing to 87 min.", "r²SCAN relaxation in a fixed cell, 12 runs (48 atoms, 3×3×3 k-mesh, spin-polarised): from 3.6 min (6 steps) to 10 min (9 steps) on 16 vCPUs (AMD EPYC), summing to 78 min.", "Together these used 45 vCPU-hours.", "Its runs, timed or not, include those on the perfect crystal, but not any shared ones behind its elements' energies and its competing phases."]}}